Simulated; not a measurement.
{"formula": "Na3PuO4(OH)2", "space_group": "Fdd2", "property": "Bader charges", "method": {"name": "r²SCAN+U (U = 1 eV on Pu), with Bader's analysis of the density", "program": "our DFT code", "known_error": "In our tests on over 100 crystals, our DFT code's and VASP's mean charges of an element differed by 0.01 e in the median, and by about 0.3 e at most, in perchlorates, where our DFT code's match a calculation with all the electrons."}, "notes": ["Sites are numbered by element in the order of the structure's list, and are given only where an element's atoms differ by 0.05 e or more.", "A Bader charge is not an oxidation state: in a salt it's usually smaller, and in an alloy it also counts how the atoms share the space.", "Our own script averages the atoms' charges, and gives any maximum of the density on a bond between two like atoms of a non-metal or metalloid to those atoms.", "The values leave out spin–orbit coupling.", "The remaining notes are on the crystal's structure and ground state.", "With spin–orbit coupling a gap in r²SCAN+U is usually too narrow, so it needn't be nearer the real one than the gap without.", "r²SCAN+U can choose the wrong magnetic order, or give one to a crystal that really has none."], "caution": "The crystal's structure or ground state is in some doubt; see the notes after the results.", "structure": {"cell": {"a": 5.92, "b": 19.962, "c": 10.179}, "sites": [["Na", "8a", 0, 0, 0], ["Na", "16b", -0.0033, 0.0909, 0.658], ["Pu", "8a", 0, 0, 0.335], ["O", "16b", 0.0575, 0.1793, 0.0976], ["O", "16b", 0.107, 0.1977, 0.7152], ["O", "16b", 0.1095, 0.198, 0.4536], ["H", "16b", 0.0049, 0.1376, 0.1356]], "relaxed_in": "r²SCAN+U (U = 1 eV on Pu)", "starting_structure": "a guess, made by putting other elements into another crystal's structure, and relaxing or resizing it with learned potentials"}, "values": {"mean_charges_e": {"Na": 0.89, "Pu": 2.77, "O": -1.1, "H": 0.57}, "charges_of_unlike_sites_e": {"O1": -1.27, "O2": -1.02, "O3": -1.0}, "mean_basin_volumes_Å3": {"Na": 8.8, "Pu": 13.4, "O": 17.6, "H": 2.4}}, "ground_state": {"method": "r²SCAN+U", "program": "our DFT code", "energy_above_hull_meV_per_atom": 2, "magnetic_order": "ferromagnetic", "kind_of_order_is_decided_in_this_method": false}, "notes_on_the_results": {"notes": ["The remaining notes are on the crystal's structure and ground state.", "The ground state's moments on plutonium are the spins alone, without the orbital moments that spin–orbit coupling brings. The real moments on plutonium, and their order, may be quite different, or they may vanish.", "The magnetic order is undecided, since the lowest states are too close to rank with confidence."]}, "run_times": {"this_property": ["Our DFT code, r²SCAN+U single point with Bader charges (24 atoms, 135 k-points, spin-polarised): 63 s on 16 vCPUs (Intel Xeon)."]}}